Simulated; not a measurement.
{"formula": "Na2Sc2NpS6", "space_group": "C2/m", "property": "Mössbauer parameters", "of": {"nucleus": "237Np"}, "method": {"name": "r²SCAN", "program": "dft", "known_error": "In our tests its isomer shifts missed 6 measured ones by 6 mm/s on average, of a range of 92."}, "notes": ["The parameters are for atoms at rest. They are calculated with harder PAW data than usual. Velocities are for the γ ray of 59.54 keV. The coupling is eQVzz, for the ground level's tabulated quadrupole moment Q of +3886 mb (Stone, IAEA, INDC(NDS)-0833, 2021).", "The isomer shift is against NpAl₂, from the density at the nucleus by a straight line that is fitted to the measured shifts of 6 sites. So few sites, of which only one is in a metal, make the known error itself unsure. The one of Np(VI) was missed by 16 mm/s when it was left out of the fit. We haven't compared this nucleus's calculated couplings with measured ones.", "Spin–orbit coupling is left out, which can move the gradients at and beside Np. In our tests it moved some heavy elements' by next to nothing, and Bi's in Bi₂Se₃ by over half.", "The gradients are those of the magnetic state, whose order, uneven filling of the orbitals or slight distortion can give a site a gradient or an asymmetry that the structure's symmetry forbids.", "The remaining notes are on the crystal's structure and ground state.", "A partly filled 5f shell has several states in r²SCAN, and a calculation can end in one that is up to 0.1 eV per atom above the lowest, with another gap and another ranking of the magnetic orders.", "The ground state's moments on neptunium are the spins alone, without the orbital moments that spin–orbit coupling brings. The real moments on neptunium, and their order, may be quite different, or they may vanish.", "r²SCAN puts the filled 5f levels of neptunium too high and the empty ones too low, so the real gap may be much wider than r²SCAN's.", "With spin–orbit coupling a gap in r²SCAN is usually too narrow, so it needn't be nearer the real one than the gap without.", "r²SCAN can choose the wrong magnetic order, or give one to a crystal that really has none."], "structure": {"cell": {"a": 6.606, "b": 11.509, "c": 7.016, "beta": 108.36}, "sites": [["Na", "4g", 0, 0.1667, 0], ["Sc", "4h", 0, 0.3335, 0.5], ["Np", "2c", 0, 0, 0.5], ["S", "4i", 0.2692, 0, 0.2838], ["S", "8j", 0.2408, 0.1727, 0.7152]], "relaxed_in": "r²SCAN", "starting_structure": "a calculated one from the Alexandria database"}, "values": {"sites": {"Np": {"isomer_shift_mm_per_s": -5, "quadrupole_coupling_mm_per_s": null}}}, "ground_state": {"method": "r²SCAN", "program": "dft", "energy_above_hull_meV_per_atom": 19, "magnetic_order": "antiferromagnetic"}, "notes_on_the_results": {"notes": ["At Np the calculation gives a quadrupole coupling eQVzz of +31.84 mm/s, from Vzz = +16.3 at 66° to its shortest bond (to S) and η = 0.16, with Vzz in 10²¹ V/m².", "No quadrupole coupling is given as a value, since the f shell may be partly filled, and this calculation can't be relied on for which of its orbitals are filled.", "No hyperfine field is given, since at Np it usually comes mostly from the 5f electrons' orbital moment, which needs spin–orbit coupling."]}, "run_times": {"this_property": ["r²SCAN single point with electric field gradients (22 atoms, 96 k-points, spin-polarised, 800 eV cutoff): 4.7 min on 16 vCPUs (Intel Xeon)."]}}